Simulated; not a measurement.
{"formula": "BaRh2", "space_group": "Fd-3m", "property": "surface energy and work function", "of": {"face": "(1 1 0)", "termination": "half a plane of Rh, with BaRh at 1.39 Å beneath it as cut"}, "method": {"name": "r²SCAN on a slab", "program": "dft", "known_error": "In our r²SCAN tests on four faces of Fe and Ni, work functions were 0.25 to 1.0 eV too low, and Fe's mean surface energy matched measurement; other magnets' are untested."}, "notes": ["Those differ slightly, which adds to the error of any difference between the runs, and can by itself fail a check.", "The slab was started in the crystal's magnetic order, and no other was tried at the face.", "The surface stress is rough: in our test on one face of a metal, it went from 0.8 to 1.9 N/m with the mesh and the thickness.", "The cut leaves half of one plane on each side, and a face that ends in a whole plane can have very different values.", "The cut breaks 32.1 Ba–Rh (3.26 Å), 13.7 Rh–Rh (2.78 Å) and 4.6 Ba–Ba (3.40 Å) bonds per nm², for the two new faces together.", "The slab is bare and stoichiometric. A learned potential (PET-OMat) chose its cut and starting positions, from which r²SCAN relaxed it. A reconstruction may have been missed, and no other thickness was tried.", "The remaining notes are on the crystal's structure and ground state.", "A real form can lie above another if it is made at high pressure or temperature. DFT can also misrank two forms, as r²SCAN puts rutile above anatase, and hcp Co above bcc."], "caution": "The crystal's structure or ground state is in some doubt; see the notes after the results.", "structure": {"origin_choice": 2, "cell": {"a": 7.859}, "sites": [["Ba", "8a", 0.125, 0.125, 0.125], ["Rh", "16d", 0.5, 0.5, 0.5]], "relaxed_in": "r²SCAN", "starting_structure": "a calculated one from the Materials Project", "slab": {"atoms": 24, "thickness_A": 11.1, "surface_cell": {"a": 5.56, "b": 7.86, "gamma": 90.0}}}, "values": {"surface_energy_J_per_m2": 1.04, "work_function_eV": 2.9, "tensile_surface_stress_averaged_over_directions_N_per_m": 0.4, "outer_atoms_move_out_from_slab_middle_A": {"Rh": -0.41}}, "ground_state": {"method": "r²SCAN", "program": "dft", "energy_above_hull_meV_per_atom": 42, "magnetic_order": "ferromagnetic"}, "notes_on_the_results": {"notes": ["The remaining notes are on the crystal's structure and ground state.", "The crystal lies 42 meV per atom above another structure of this formula, one from our own calculations in space group P4_332.", "DFT often gives a metal weak moments that the real one lacks, so this one's may not be real."]}, "run_times": {"this_property": ["The learned potential PET-OMat, first guess at the structure, which DFT may not use (6 atoms): 15 s on 4 vCPUs (AMD EPYC).", "The learned potential PET-OMat, screening and relaxations of candidate slabs, 3 runs (at most 96 atoms): from 36 s (1 face) to 5.2 min (7 faces) on 16 vCPUs (AMD EPYC), summing to 6.8 min.", "r²SCAN relaxation in a fixed cell, 9 runs (spin-polarised, cell with vacuum): from 46 s (18 atoms, 49 k-points, 4 steps) to 3.2 min (36 atoms, 28 k-points, 6 steps) on 16 vCPUs (AMD EPYC), summing to 21 min.", "r²SCAN single point, 9 runs: from 26 s (12 atoms, 833 k-points) to 4.0 min (12 atoms, 900 k-points, spin-polarised) on 16 vCPUs (AMD EPYC), summing to 15 min.", "r²SCAN single point, 4 runs (6 atoms): from 54 s (1,700 k-points) to 3.4 min (1,680 k-points, spin-polarised) on 4 vCPUs (AMD EPYC), summing to 8.2 min.", "r²SCAN single point (36 atoms, 50 k-points, spin-polarised, cell with vacuum): 12 min on 16 vCPUs (AMD EPYC).", "Together these used 15 vCPU-hours.", "These runs were for 6 cuts of its faces together."]}}